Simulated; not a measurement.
{"material": "amorphous Ta₀.₇La₀.₃O₂.₂ on monolayer MoSe₂", "family": "amorphous insulators on monolayer channels", "design": {"channel": "MoSe2", "host": "Ta", "guest": "La", "share": 0.3, "nitrogen": 0}, "what": "one periodic stack of amorphous Ta₀.₇La₀.₃O₂.₂ and monolayer MoSe₂, with two interfaces", "formula": "La11Mo12Ta25H8O83Se24", "method": "A stack is periodic, with one perfect trigonal prismatic sheet of 12 formula units between the two faces of a film of the insulator. The film was melted and quenched alone by the learned potential PET-MAD, with every mass set to 25 u, and four hydrogens on each face, which extra anions balance (two H₂O in an oxide). Restraints kept it within 21 Å, the anions apart, and each hydrogen on an anion near its face. That potential, with D3's dispersion, laid the sheet on the film and set the stack's height. Then r²SCAN+rVV10 relaxed its atoms for up to about eight steps at Γ, and r²SCAN at one other k-point lined up the sheet and the film's middle by the potentials at their atoms. The insulator's edges are medians over 6 cells of the glass alone, which PET-MAD quenched and r²SCAN relaxed. They are from PBE0 with 1/ε∞ of exact exchange, in one snapshot of PET-MAD's zero-point and 300 K vibrations. The sheet is cut from the 2H crystal, as r²SCAN+rVV10 relaxes that. Its edges are the free sheet's in HSE06, each moved as spin–orbit coupling moves r²SCAN's. The code is our DFT code, but for the crystal, the spin–orbit shifts and the glass's ε∞, which are VASP's.", "check_against_measurements": {"summary": "This method failed its check, against 20 barriers for holes by photoemission on MoS₂ and WS₂ of one or more layers. A change of insulator was 1.31 eV off (root mean square), where 0.5 was allowed and predicting no change gives 1.28. The values were 1.0 eV off, and the worst, one each of TiO₂ and ZnO, 2.5 eV. Three changes of channel on silica were 0.95 eV off, against 0.57. Six conduction edges by internal photoemission were from 0.4 eV too low to 1.4 eV too high. These figures are from before hydrogen was tethered to the anions in the melt. The channel's gap, which the barrier for electrons subtracts, is unchecked, as are the density, the permittivity and the bonds.", "properties": {}}, "caveats": ["The barriers rest on the dipoles of the film's faces, which the potential and the assumed amount of hydrogen set, and the standard errors leave that out. The potential feels no long-range field, and nothing keeps a film unpolarised. So a stack's barriers are for the film's middle, between faces whose own can differ by 2 eV. An insulator that is grown on a sheet may meet it quite differently, and its screening of the sheet's gap isn't included.", "A stack has a gap if r²SCAN gives it over 0.3 eV at its one k-point. The others are averaged in, and the mean is unsound if they are the majority.", "By our own rule, a cell is partly crystallised if its cations' strongest Bragg peak is over half a perfect crystal's. Glassy ones have 0.15 to 0.4 of it, and some lie between.", "The hybrid's gaps of these glasses can miss those of real films by about 2 eV either way. Silica's is 9.9 eV against a measured 8.9 (Afanas'ev and Stesmans, 2000).", "The quick quench leaves defects in some films, such as molecules of water, or silicon with under four anions."], "this_stack": {"electron_barrier_ev": 1.329, "hole_barrier_ev": 2.596, "r2scan_gap_at_one_k_point_ev": 2.0}, "mean_of_all_stacks": {"electron_barrier_ev": 1.493, "hole_barrier_ev": 2.435, "percent_with_a_gap": 100.0}, "partly_crystallised": false, "strongest_bragg_peak_of_the_cations": 0.394, "closest_pair_across_without_hydrogen": {"atoms": "Se–O", "angstrom": 2.95}, "hydrogens_on_no_anion": 0, "oxygens_with_two_or_more_hydrogens": 2, "quench_ps": 13.8, "structure_from_learned_potential": {"lattice_angstrom": [[11.46, 0.0, 0.0], [-5.73, 9.924, 0.0], [0.0, 0.0, 26.407]], "sites_fractional": [["Mo", 0.1566, 0.656, 0.06], ["Se", 0.8265, 0.327, 0.9976], ["Se", 0.8252, 0.3254, 0.1232], ["Mo", 0.3252, 0.993, 0.0601], ["Se", 0.9921, 0.6603, 0.9986], ["Se", 0.9923, 0.6587, 0.1236], ["Mo", 0.159, 0.1596, 0.0609], ["Se", 0.8254, 0.8249, 0.999], ["Se", 0.8268, 0.8272, 0.1244], ["Mo", 0.325, 0.492, 0.0616], ["Se", 0.9923, 0.1588, 0.9983], ["Se", 0.9924, 0.1596, 0.1235], ["Mo", 0.4925, 0.8251, 0.0605], ["Se", 0.1595, 0.4908, 0.9978], ["Se", 0.1578, 0.4919, 0.1238], ["Mo", 0.4921, 0.3261, 0.0611], ["Se", 0.1583, 0.9927, 0.9981], ["Se", 0.1603, 0.9937, 0.1233], ["Mo", 0.6595, 0.6596, 0.0622], ["Se", 0.3257, 0.3265, 0.9985], ["Se", 0.3251, 0.3254, 0.1238], ["Mo", 0.8262, 0.9927, 0.061], ["Se", 0.4938, 0.6576, 0.9992], ["Se", 0.4913, 0.6598, 0.1243], ["Mo", 0.6593, 0.1592, 0.0604], ["Se", 0.3246, 0.8249, 0.9979], ["Se", 0.3217, 0.8226, 0.1208], ["Mo", 0.826, 0.4928, 0.0609], ["Se", 0.4925, 0.1601, 0.9978], ["Se", 0.4919, 0.1585, 0.1229], ["Mo", 0.9929, 0.8264, 0.0613], ["Se", 0.6593, 0.4939, 0.9989], ["Se", 0.6589, 0.4919, 0.1243], ["Mo", 0.9926, 0.3258, 0.0608], ["Se", 0.6595, 0.992, 0.9981], ["Se", 0.6587, 0.9924, 0.1228], ["O", 0.7161, 0.6162, 0.4319], ["O", 0.3775, 0.9606, 0.3177], ["Ta", 0.9626, 0.8156, 0.3487], ["O", 0.5881, 0.5572, 0.5967], ["O", 0.3515, 0.5745, 0.6009], ["La", 0.7848, 0.4156, 0.3068], ["O", 0.3302, 0.0517, 0.6524], ["Ta", 0.2263, 0.2654, 0.5375], ["La", 0.1698, 0.6998, 0.3025], ["O", 0.5542, 0.3628, 0.6698], ["O", 0.123, 0.0756, 0.683], ["Ta", 0.5116, 0.3158, 0.3991], ["O", 0.1465, 0.8874, 0.3719], ["O", 0.6762, 0.2972, 0.3846], ["Ta", 0.1616, 0.5098, 0.5944], ["O", 0.3731, 0.1554, 0.3768], ["Ta", 0.9855, 0.1389, 0.4488], ["O", 0.1724, 0.3997, 0.5368], ["O", 0.5126, 0.1331, 0.7322], ["O", 0.2922, 0.1216, 0.5495], ["O", 0.0422, 0.1239, 0.7777], ["O", 0.5125, 0.5317, 0.7915], ["O", 0.3048, 0.286, 0.6206], ["O", 0.8922, 0.9739, 0.4861], ["O", 0.8121, 0.9369, 0.6224], ["O", 0.4338, 0.5683, 0.3363], ["O", 0.6208, 0.1032, 0.5059], ["Ta", 0.335, 0.9597, 0.3937], ["La", 0.6995, 0.2618, 0.676], ["O", 0.4191, 0.6287, 0.4982], ["O", 0.0804, 0.1268, 0.5781], ["O", 0.8001, 0.5578, 0.8028], ["O", 0.7496, 0.7247, 0.3338], ["O", 0.7933, 0.1054, 0.4242], ["O", 0.6956, 0.6988, 0.8745], ["Ta", 0.1724, 0.0486, 0.614], ["O", 0.4138, 0.3877, 0.5342], ["O", 0.8702, 0.5741, 0.8959], ["O", 0.2402, 0.6891, 0.6893], ["O", 0.7066, 0.6119, 0.7156], ["O", 0.401, 0.5138, 0.6963], ["O", 0.9262, 0.8163, 0.7947], ["La", 0.3211, 0.601, 0.4212], ["O", 0.4242, 0.4744, 0.231], ["O", 0.5353, 0.2462, 0.4642], ["Ta", 0.0545, 0.3237, 0.3493], ["O", 0.4468, 0.9406, 0.2136], ["O", 0.088, 0.4024, 0.6498], ["O", 0.1418, 0.5991, 0.8769], ["O", 0.455, 0.4395, 0.4167], ["O", 0.3029, 0.7833, 0.393], ["O", 0.9956, 0.8535, 0.8926], ["Ta", 0.0162, 0.945, 0.7429], ["O", 0.5455, 0.8226, 0.5778], ["Ta", 0.7358, 0.9723, 0.6769], ["O", 0.1652, 0.1929, 0.4726], ["O", 0.9857, 0.4516, 0.5586], ["O", 0.7372, 0.9567, 0.8171], ["Ta", 0.4537, 0.1101, 0.5234], ["O", 0.6456, 0.9817, 0.2922], ["Ta", 0.5257, 0.0347, 0.2744], ["Ta", 0.4907, 0.3705, 0.6022], ["O", 0.8354, 0.3589, 0.4627], ["Ta", 0.2045, 0.6429, 0.7557], ["O", 0.3932, 0.6995, 0.8896], ["O", 0.9451, 0.7411, 0.4978], ["O", 0.8022, 0.1434, 0.7232], ["O", 0.3632, 0.7466, 0.7889], ["O", 0.9465, 0.6491, 0.3293], ["Ta", 0.5198, 0.4793, 0.7272], ["Ta", 0.3485, 0.1161, 0.7204], ["O", 0.0064, 0.1392, 0.3758], ["O", 0.5683, 0.8376, 0.693], ["O", 0.8888, 0.2812, 0.3283], ["O", 0.3672, 0.2841, 0.7389], ["O", 0.1379, 0.8615, 0.2433], ["O", 0.1332, 0.5877, 0.4741], ["O", 0.9028, 0.8727, 0.4072], ["Ta", 0.874, 0.627, 0.7367], ["O", 0.6933, 0.7546, 0.5224], ["O", 0.2993, 0.6372, 0.2535], ["O", 0.1444, 0.4606, 0.7658], ["O", 0.533, 0.0369, 0.4029], ["O", 0.6019, 0.4447, 0.343], ["Ta", 0.5108, 0.6536, 0.5568], ["La", 0.1596, 0.789, 0.5211], ["O", 0.9778, 0.9281, 0.2988], ["O", 0.8526, 0.947, 0.7256], ["La", 0.7578, 0.0046, 0.5505], ["O", 0.199, 0.6889, 0.5897], ["O", 0.6772, 0.0731, 0.6332], ["O", 0.0473, 0.6504, 0.7746], ["Ta", 0.8662, 0.1064, 0.7857], ["O", 0.0932, 0.8788, 0.593], ["O", 0.9381, 0.2128, 0.506], ["O", 0.1549, 0.5146, 0.352], ["La", 0.7619, 0.9466, 0.353], ["Ta", 0.0009, 0.4089, 0.491], ["O", 0.8524, 0.4745, 0.7054], ["O", 0.3254, 0.9872, 0.4666], ["O", 0.9878, 0.516, 0.2562], ["Ta", 0.6007, 0.6077, 0.374], ["Ta", 0.6803, 0.1807, 0.4377], ["O", 0.073, 0.3465, 0.4284], ["La", 0.9411, 0.4651, 0.8392], ["Ta", 0.8191, 0.772, 0.4715], ["La", 0.403, 0.8475, 0.6371], ["O", 0.3897, 0.9529, 0.5594], ["Ta", 0.8491, 0.699, 0.8591], ["La", 0.18, 0.3237, 0.7083], ["O", 0.8844, 0.2429, 0.8264], ["O", 0.1636, 0.3301, 0.2935], ["O", 0.2085, 0.9922, 0.7613], ["La", 0.5491, 0.7392, 0.8207], ["Ta", 0.3281, 0.5001, 0.2763], ["O", 0.5548, 0.2576, 0.5751], ["O", 0.6125, 0.2165, 0.2665], ["O", 0.9851, 0.7964, 0.7011], ["O", 0.5907, 0.7575, 0.4007], ["H", 0.4189, 0.8452, 0.2122], ["H", 0.0863, 0.9023, 0.2541], ["H", 0.0091, 0.4679, 0.2313], ["H", 0.1991, 0.9195, 0.2159], ["H", 0.0342, 0.9413, 0.8783], ["H", 0.2913, 0.6587, 0.883], ["H", 0.1283, 0.6621, 0.8968], ["H", 0.4082, 0.7222, 0.925]]}, "structure_after_r2scan": {"lattice_angstrom": [[11.46, 0.0, 0.0], [-5.73, 9.924, 0.0], [0.0, 0.0, 26.407]], "sites_fractional": [["Mo", 0.1647, 0.6316, 0.0593], ["Se", 0.8335, 0.301, 0.9966], ["Se", 0.8326, 0.3003, 0.1225], ["Mo", 0.3336, 0.9674, 0.0595], ["Se", 0.9999, 0.6346, 0.9968], ["Se", 0.9996, 0.6334, 0.1227], ["Mo", 0.1667, 0.1345, 0.0601], ["Se", 0.8326, 0.7994, 0.9973], ["Se", 0.8333, 0.8003, 0.1232], ["Mo", 0.3328, 0.4665, 0.0605], ["Se", 0.9995, 0.1329, 0.9969], ["Se", 0.9993, 0.1334, 0.1229], ["Mo", 0.4997, 0.7998, 0.0593], ["Se", 0.1661, 0.4653, 0.9968], ["Se", 0.1655, 0.4662, 0.1232], ["Mo", 0.4998, 0.3007, 0.0599], ["Se", 0.1664, 0.9675, 0.9971], ["Se", 0.1678, 0.9677, 0.1223], ["Mo", 0.6667, 0.6333, 0.0604], ["Se", 0.333, 0.3007, 0.9971], ["Se", 0.3333, 0.3004, 0.1233], ["Mo", 0.8327, 0.9664, 0.0599], ["Se", 0.5003, 0.6323, 0.9976], ["Se", 0.4996, 0.6342, 0.1232], ["Mo", 0.6663, 0.1336, 0.0594], ["Se", 0.3318, 0.7998, 0.9965], ["Se", 0.3305, 0.7972, 0.121], ["Mo", 0.8331, 0.4676, 0.0596], ["Se", 0.4999, 0.1344, 0.9966], ["Se", 0.5, 0.1339, 0.1224], ["Mo", 0.9998, 0.8003, 0.06], ["Se", 0.6663, 0.4674, 0.9969], ["Se", 0.6666, 0.4666, 0.1232], ["Mo", 0.9994, 0.2997, 0.0599], ["Se", 0.6666, 0.9666, 0.9965], ["Se", 0.6656, 0.9666, 0.1225], ["O", 0.7177, 0.6313, 0.4296], ["O", 0.3718, 0.9438, 0.3254], ["Ta", 0.9629, 0.833, 0.349], ["O", 0.5864, 0.562, 0.6022], ["O", 0.3499, 0.5825, 0.6036], ["La", 0.7752, 0.4251, 0.3052], ["O", 0.3331, 0.0554, 0.6514], ["Ta", 0.2215, 0.2867, 0.5443], ["La", 0.1569, 0.7103, 0.2971], ["O", 0.544, 0.3589, 0.6714], ["O", 0.1281, 0.0761, 0.6835], ["Ta", 0.5155, 0.3389, 0.4007], ["O", 0.1478, 0.9013, 0.3711], ["O", 0.6833, 0.3248, 0.387], ["Ta", 0.1642, 0.5339, 0.6057], ["O", 0.3772, 0.1777, 0.3782], ["Ta", 0.9868, 0.155, 0.4527], ["O", 0.1645, 0.4158, 0.5439], ["O", 0.5099, 0.1307, 0.7315], ["O", 0.311, 0.1574, 0.5561], ["O", 0.0378, 0.1185, 0.7769], ["O", 0.5168, 0.5266, 0.7936], ["O", 0.3016, 0.3021, 0.6248], ["O", 0.8893, 0.9833, 0.487], ["O", 0.8112, 0.9447, 0.6191], ["O", 0.4322, 0.5881, 0.3362], ["O", 0.6224, 0.1214, 0.5056], ["Ta", 0.3363, 0.9835, 0.3977], ["La", 0.6941, 0.2632, 0.6725], ["O", 0.4124, 0.6288, 0.4988], ["O", 0.0823, 0.1375, 0.5814], ["O", 0.8077, 0.5557, 0.7999], ["O", 0.7483, 0.7458, 0.3336], ["O", 0.7942, 0.1222, 0.4269], ["O", 0.6937, 0.6974, 0.8707], ["Ta", 0.1777, 0.0563, 0.613], ["O", 0.4119, 0.4144, 0.5393], ["O", 0.8633, 0.565, 0.8935], ["O", 0.215, 0.6494, 0.6738], ["O", 0.7018, 0.6082, 0.7155], ["O", 0.3922, 0.5166, 0.7026], ["O", 0.9254, 0.8114, 0.7925], ["La", 0.3238, 0.6253, 0.423], ["O", 0.4064, 0.4739, 0.2328], ["O", 0.545, 0.2741, 0.466], ["Ta", 0.0521, 0.3443, 0.3555], ["O", 0.4295, 0.9429, 0.2179], ["O", 0.0764, 0.3872, 0.65], ["O", 0.1469, 0.6054, 0.876], ["O", 0.4561, 0.4608, 0.4172], ["O", 0.3003, 0.8152, 0.4215], ["O", 0.9954, 0.842, 0.8908], ["Ta", 0.0161, 0.9434, 0.7423], ["O", 0.539, 0.8219, 0.5752], ["Ta", 0.7345, 0.9731, 0.6749], ["O", 0.1642, 0.2094, 0.4794], ["O", 0.9892, 0.4765, 0.5667], ["O", 0.7289, 0.9538, 0.8134], ["Ta", 0.4601, 0.1333, 0.5236], ["O", 0.6409, 0.9872, 0.2926], ["Ta", 0.5139, 0.033, 0.2787], ["Ta", 0.4869, 0.3757, 0.6034], ["O", 0.8368, 0.3723, 0.4697], ["Ta", 0.1956, 0.6258, 0.7448], ["O", 0.3867, 0.6716, 0.8852], ["O", 0.949, 0.7521, 0.4953], ["O", 0.8006, 0.1434, 0.7204], ["O", 0.3551, 0.735, 0.7758], ["O", 0.9403, 0.665, 0.3269], ["Ta", 0.5123, 0.4757, 0.7285], ["Ta", 0.347, 0.1166, 0.7202], ["O", 0.0072, 0.1571, 0.3798], ["O", 0.5657, 0.8374, 0.6887], ["O", 0.8862, 0.2996, 0.3335], ["O", 0.3631, 0.2826, 0.7409], ["O", 0.1363, 0.8895, 0.2464], ["O", 0.1295, 0.5928, 0.4765], ["O", 0.9032, 0.8859, 0.4077], ["Ta", 0.8716, 0.627, 0.7329], ["O", 0.6882, 0.7509, 0.5225], ["O", 0.2844, 0.6407, 0.2529], ["O", 0.1318, 0.4504, 0.7648], ["O", 0.5337, 0.0623, 0.4041], ["O", 0.6011, 0.4638, 0.3428], ["Ta", 0.5057, 0.6495, 0.5568], ["La", 0.1731, 0.8041, 0.5131], ["O", 0.9753, 0.9515, 0.3024], ["O", 0.8521, 0.9471, 0.7229], ["La", 0.745, 0.0068, 0.5484], ["O", 0.215, 0.7132, 0.5826], ["O", 0.6684, 0.0712, 0.6313], ["O", 0.0529, 0.6497, 0.7667], ["Ta", 0.8617, 0.1033, 0.7833], ["O", 0.1018, 0.8932, 0.5865], ["O", 0.9356, 0.223, 0.5106], ["O", 0.1529, 0.5379, 0.3549], ["La", 0.7696, 0.9684, 0.353], ["Ta", 0.0015, 0.423, 0.5008], ["O", 0.8514, 0.4773, 0.6996], ["O", 0.325, 0.0313, 0.4689], ["O", 0.9764, 0.5234, 0.2538], ["Ta", 0.6003, 0.6281, 0.3734], ["Ta", 0.6875, 0.2055, 0.439], ["O", 0.0699, 0.3599, 0.4329], ["La", 0.9472, 0.4655, 0.8367], ["Ta", 0.8204, 0.7826, 0.472], ["La", 0.4054, 0.8571, 0.6332], ["O", 0.398, 0.9733, 0.5573], ["Ta", 0.8455, 0.6923, 0.8571], ["La", 0.1717, 0.3113, 0.7059], ["O", 0.8826, 0.241, 0.8238], ["O", 0.1589, 0.3431, 0.3002], ["O", 0.207, 0.989, 0.7603], ["La", 0.5438, 0.7343, 0.8169], ["Ta", 0.3186, 0.5092, 0.2785], ["O", 0.5678, 0.2767, 0.5763], ["O", 0.5952, 0.215, 0.2739], ["O", 0.9819, 0.7975, 0.6981], ["O", 0.5913, 0.7768, 0.4019], ["H", 0.4135, 0.8519, 0.2121], ["H", 0.0836, 0.9321, 0.2567], ["H", 0.0017, 0.4788, 0.2287], ["H", 0.1712, 0.9228, 0.2128], ["H", 0.0371, 0.9342, 0.8797], ["H", 0.282, 0.6405, 0.8818], ["H", 0.1435, 0.6796, 0.8921], ["H", 0.4023, 0.6461, 0.9183]]}, "definitions": "The barrier for holes is the channel's valence edge less the insulator's, and that for electrons is the insulator's conduction edge less the channel's. By our own rule, the glass's valence edge passes over one filled level for every 20 anions, which in oxides usually puts it 0.2 to 0.7 eV under the highest, and with nitrogen can put it further. Its conduction edge passes over up to as many empty levels that are spread over fewer than ten atoms.", "run_times": ["r²SCAN and HSE06 on the channel in our DFT code, 2 runs (3 to 12 atoms): 10 to 58 s each on 16 vCPUs (AMD EPYC).", "melt, quench and vibrations of the glass with PET-MAD, 6 runs (96 atoms): 793 to 2,011 s each on 4 vCPUs (AMD EPYC, Intel Xeon).", "r²SCAN relaxation of the glass in our DFT code, 6 runs (96 atoms): 142 to 574 s each on 16 vCPUs (AMD EPYC, Intel Xeon).", "levels of the glass in our DFT code, once with HSE06 and twice with dielectric-dependent PBE0, 6 runs (96 atoms): 222 to 411 s each on 16 vCPUs (AMD EPYC, Intel Xeon).", "melt and quench of the film with PET-MAD, 16 runs (127 atoms): 1,519 to 6,025 s each on 4 vCPUs (AMD EPYC).", "relaxation of the sheet on the film with PET-MAD and D3, 16 runs (163 atoms): 392 to 1,162 s each on 4 vCPUs (AMD EPYC).", "r²SCAN+rVV10 relaxation of the stack in our DFT code, 16 runs (163 atoms): 99 to 319 s each on 16 vCPUs (AMD EPYC, Intel Xeon)."]}